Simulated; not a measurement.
{"formula": "CdH2Cl2", "space_group": "C2/m", "property": "refractive index and optical absorption", "method": {"name": "r²SCAN+rVV10 by independent particles, moved to HSE06's gap, without excitons, local fields, phonons or spin–orbit coupling", "program": "dft", "known_error": "In our tests on 54 crystals with direct gaps over 1.2 eV, it missed the refractive index measured below the gap by 3% on average, while Abbe numbers were about a quarter too high, and absorption near the edge was often only half the measured."}, "notes": ["Local fields would lower the index and the absorption most for light polarised perpendicular to its layers. In our tests on four layered semiconductors, that index less the one within the layers was 0.2 to 0.6 too high, so a large birefringence may be half the real one, and a small one many times too small or of the wrong sign.", "The onsets rest on HSE06's gap, which is too narrow in such halides, and leave out excitons, which lower a real edge and so take back part of that error. In our tests on five, that gap lay from 1.5 eV under the measured edge of absorption to 0.3 above it.", "Coordinates of k are in the reciprocal axes of the conventional cell.", "The remaining notes are on the crystal's structure and ground state.", "The gap in r²SCAN+rVV10 is typically 20 to 30% too narrow, by our tests."], "structure": {"cell": {"a": 6.625, "b": 3.827, "c": 8.081, "beta": 90.6}, "sites": [["Cd", "2a", 0, 0, 0], ["H", "4i", 0.0556, 0, 0.5068], ["Cl", "4i", 0.331, 0, 0.8217]], "relaxed_in": "r²SCAN+rVV10", "starting_structure": "a calculated one from the Alexandria database"}, "values": {"refractive_index_at_long_wavelengths": 1.68, "electronic_permittivity": 2.83, "refractive_index_at_589_nm": 1.71, "refractive_index_at_589_nm_by_polarisation": {"at 5° from c": 1.67, "along b": 1.72, "nearly perpendicular to the bc plane": 1.74}, "birefringence_at_long_wavelengths": 0.059, "birefringence_at_589_nm": 0.062, "abbe_number": 39, "onset_of_direct_absorption_at_1_per_μm_eV": 5.91, "onset_above_band_gap_eV": 0.4, "onset_of_direct_absorption_at_10_per_μm_eV": 6.17, "direct_absorption_at_589_nm_per_μm": 0, "efficiency_of_an_ideal_solar_cell_0.5_μm_thick_by_direct_absorption_percent": 0.0}, "ground_state": {"method": "r²SCAN+rVV10", "program": "dft", "energy_above_hull_meV_per_atom": 11, "magnetic_order": "none"}, "notes_on_the_results": {"notes": ["Every transition is moved up by 0.81 eV, which makes the least direct gap 5.51 eV, as in HSE06. That is also its band gap.", "The transition across r²SCAN+rVV10's least direct gap, at the zone-boundary point k = (0, 0, 0.5), is forbidden or nearly so: its Kane energy 2|p|²/m is under 0.01 eV. The first transition at that point whose mean Kane energy is 1 eV or more lies 0.42 eV higher.", "Direct absorption that is under 1 per μm, but can still matter in a thick piece, begins at the least direct gap of 5.51 eV.", "Some polarisation reaches 1 per μm at 5.84 eV, and at 5.92 eV all of them do, a spread of 0.09 eV. The first polarisation lies along b and the last at 11° from c, 90° apart.", "Up to 13 eV, the mean ε₂, smoothed by 0.1 eV, has 6 peaks, of which the lowest in energy and the most prominent are 1.7 at 6.8 eV, 4.8 at 7.7 eV, 5.0 at 8.8 eV and 4.6 at 11.5 eV."]}, "run_times": {"this_property": ["HSE06 single point with band energies (5 atoms, 50 k-points, bands at 4 k-points): 6 s on 16 vCPUs (AMD EPYC).", "r²SCAN+rVV10 single point with independent-particle optics (5 atoms, 180 k-points, 39 bands, k·p interpolation between the k-points): 31 s on 4 vCPUs (AMD EPYC).", "r²SCAN+rVV10 single point with independent-particle optics (5 atoms, 180 k-points, 1 k-point for the optics, 13 empty bands): 11 s on 4 vCPUs (AMD EPYC).", "Together these used 4.4 vCPU-minutes."]}}